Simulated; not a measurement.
{"formula": "Sc3Mg4Al", "space_group": "Immm", "property": "relaxed structure and formation energy", "method": {"name": "r²SCAN", "program": "dft", "known_error": "On alloys and other crystals with few anions or none in our tests, it missed measured formation enthalpies by 0.05 eV per atom and volumes by 1.5% on average. Its competing phases and elements may have used one too. Put on one zero, their energies agreed within 0.13 meV per atom in nine of ten, but about one magnetic run in fifty ended in another state."}, "notes": ["A learned potential took the relaxation's first steps, and DFT finished it. No distortion of lower symmetry was looked for, except any that an order of spins or orbitals brings, so the crystal may be unstable against one.", "The hull is built from a list of measured and predicted phases of these elements, in the same method. Most of those were relaxed by a learned potential and then loosely by DFT, which in a few left the potential's cell as it was.", "In our tests the cohesive energies of 22 transition metals missed by 0.4 eV per atom on average, and a compound carries its elements' errors in proportion.", "The states at the Fermi level are averaged over about 0.1 eV.", "A label such as Sc1 counts that element's sites, in the structure's order.", "The formation energy is relative to hcp Sc (ferromagnetic in r²SCAN, unlike the real metal; the moments lower it by about 40 meV per atom), hcp Mg and fcc Al.", "Our list of phases has no other structure of this formula, so none was compared."], "values": {"formation_energy_eV_per_atom": -0.138, "energy_above_hull_meV_per_atom": 29, "cohesive_energy_eV_per_atom": 2.95, "band_gap_eV": 0.0, "states_at_fermi_level_per_eV_per_atom": 0.68, "unenhanced_sommerfeld_coefficient_mJ_per_K2_per_mol_of_atoms": 1.61, "density_g_per_cm3": 2.45, "volume_Å3_per_atom": 21.97, "magnetic_order": "none", "dimensions_of_bonding": 3, "is_polar": false, "nearest_neighbours_Å": {"Sc–Al": 2.89, "Mg–Mg": 3.03}, "neighbours": {"Sc1": "4 Al at 3.05 Å, 4 Mg at 3.13 Å and 6 Sc (4 at 3.39 and 2 at 3.51 Å)", "Sc2": "2 Al at 2.89 Å, 6 Mg (4 at 3.07 and 2 at 3.19 Å) and 4 Sc (2 at 3.39 and 2 at 3.51 Å)", "Mg1": "10 Mg (6 at 3.03 to 3.05 and 4 at 3.44 to 3.51 Å) and 2 Sc at 3.19 Å", "Mg2": "6 Mg (2 at 3.03, 2 at 3.44 and 2 at 3.51 Å) and 6 Sc (4 at 3.07 and 2 at 3.13 Å)", "Al": "8 Sc (4 at 2.89 and 4 at 3.05 Å) [cube]"}, "shortest_distances_of_other_pairs_Å": {"Al–Al": 3.51, "Mg–Al": 3.6}, "lowest_mixture_of_other_formulas": [{"formula": "ScMg3", "space_group": "P6_3/mmc", "share_of_atoms": 0.5, "formation_energy_eV_per_atom": -0.033, "structure_is_from": "the Materials Project"}, {"formula": "Sc2MgAl", "space_group": "Fm-3m", "share_of_atoms": 0.5, "formation_energy_eV_per_atom": -0.3, "structure_is_from": "the Materials Project"}], "energy_above_that_mixture_meV_per_atom": 29}, "structure": {"cell": {"a": 3.511, "b": 4.993, "c": 20.055}, "sites": [["Sc", "2a", 0, 0, 0], ["Sc", "4j", 0.5, 0, 0.3854], ["Mg", "4i", 0, 0, 0.2524], ["Mg", "4j", 0.5, 0, 0.1295], ["Al", "2c", 0.5, 0.5, 0]], "relaxed_in": "r²SCAN", "before_relaxation": {"source": "a calculated one from the Alexandria database", "space_group": "Immm", "cell": {"a": 3.492, "b": 5.008, "c": 20.154}, "sites": [["Sc", "2a", 0, 0, 0], ["Sc", "4j", 0.5, 0, 0.3857], ["Mg", "4i", 0, 0, 0.2533], ["Mg", "4j", 0.5, 0, 0.1292], ["Al", "2c", 0.5, 0.5, 0]]}}, "notes_on_the_results": {"notes": ["The relaxed crystal is itself among the listed phases, one from Alexandria.", "No lower state came from starting with parallel or opposed spins. The first, coarse run had moments, which died in the relaxation."]}, "run_times": {"relaxation_and_ground_state": ["The learned potential PET-MAD, first guess at the structure, which DFT may not use (8 atoms): 11 s on 4 vCPUs (Intel Xeon).", "r²SCAN single point, 8 runs (8 atoms): from 8 s (64 k-points, spin-polarised) to 29 s (240 k-points, spin-polarised, light settings) on 4 vCPUs (AMD EPYC), summing to 2.2 min.", "r²SCAN single point, 4 runs (16 atoms, spin-polarised, light settings): from 19 s (96 k-points) to 25 s (120 k-points) on 16 vCPUs (AMD EPYC), summing to 90 s.", "r²SCAN relaxation, 2 runs (8 atoms, 288 k-points, spin-polarised, 6 steps): 19 to 20 s each on 16 vCPUs (AMD EPYC).", "r²SCAN single point with band energies (8 atoms, 336 k-points, bands at 229 k-points): 10 s on 16 vCPUs (AMD EPYC).", "Together these used 47 vCPU-minutes."]}}